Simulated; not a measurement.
{"formula": "Nd2Sn2O7", "space_group": "Fd-3m", "property": "Bader charges", "method": {"name": "r²SCAN, with Bader's analysis of the density", "program": "our DFT code", "known_error": "In our tests on ten compounds of lanthanides with 4f in the core, our DFT code's charge on the lanthanide was 0.03 to 0.08 e higher than VASP's, and no other element's differed by more."}, "notes": ["Sites are numbered by element in the order of the structure's list, and are given only where an element's atoms differ by 0.05 e or more.", "A Bader charge is not an oxidation state: in a salt it's usually smaller, and in an alloy it also counts how the atoms share the space.", "Our own script averages the atoms' charges, and gives any maximum of the density on a bond between two like atoms of a non-metal or metalloid to those atoms.", "The values leave out spin–orbit coupling.", "The remaining notes are on the crystal's structure and ground state.", "Nd is calculated as trivalent, with its 4f electrons held in the core, so their moment and levels are left out. Its PAW file is pslibrary's, regenerated with an added f projector that was set by agreement with VASP.", "The gap in r²SCAN is usually too narrow, but the 4f levels that are left out, above all Pr's and Tb's, can really lie inside a wide gap, and make the real one narrower still.", "The ground state's values with spin–orbit coupling are our DFT code's without it, plus the changes that VASP finds in r²SCAN, since our DFT code can't add it with our PAW files that hold 4f electrons in the core."], "structure": {"origin_choice": 2, "cell": {"a": 10.616}, "sites": [["Nd", "16c", 0, 0, 0], ["Sn", "16d", 0.5, 0.5, 0.5], ["O", "8a", 0.125, 0.125, 0.125], ["O", "48f", 0.4175, 0.125, 0.125]], "relaxed_in": "r²SCAN", "starting_structure": "a calculated one from the Materials Project"}, "values": {"mean_charges_e": {"Nd": 2.24, "Sn": 2.57, "O": -1.37}, "charges_of_unlike_sites_e": {"O1": -1.42, "O2": -1.37}, "mean_basin_volumes_Å3": {"Nd": 16.3, "Sn": 10.1, "O": 13.8}}, "ground_state": {"method": "r²SCAN", "program": "our DFT code", "energy_above_hull_meV_per_atom": 0, "magnetic_order_without_4f_moments": "none"}, "run_times": {"this_property": ["Our DFT code, r²SCAN single point with Bader charges (22 atoms, 5×5×5 k-mesh): 29 s on 4 vCPUs (AMD EPYC)."]}}